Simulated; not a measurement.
{"formula": "Li4CrO4", "space_group": "Cmcm", "property": "effective masses", "method": {"name": "r²SCAN+U without spin–orbit coupling or phonons, as the bare bands' conductivity masses, averaged over each edge's carriers at 300 K", "program": "The DFT code and BoltzTraP2 26.3.1"}, "notes": ["A carrier's mass is the harmonic mean over directions.", "The distance to the next band is the least at one k-point, among the states within 0.1 eV of the edge.", "A density-of-states mass is that of one band with both spins which would hold as many carriers.", "The moments are held in their order, which a real crystal may have lost at 300 K. Another order, even of nearly the same energy, can halve or double a heavy mass.", "These masses can depend strongly on the U, and with the same U two codes differed by a quarter in one of our tests. Real carriers in such a crystal may hop as small polarons, which are left out.", "Coordinates of k are in the reciprocal axes of the conventional cell.", "The remaining notes are on the crystal's structure and ground state.", "In our tests on oxides, the gap in r²SCAN with a U missed measured ones by 0.5 eV on average, and was about as often too wide as too narrow.", "r²SCAN+U can choose the wrong magnetic order, or give one to a crystal that really has none."], "caution": "Some of these results are doubtful; see the notes after them.", "structure": {"cell": {"a": 7.798, "b": 7.312, "c": 6.056}, "sites": [["Li", "8e", 0.1605, 0, 0], ["Li", "8g", 0.1476, 0.2733, 0.25], ["Cr", "4c", 0, 0.6603, 0.25], ["O", "8f", 0, 0.2039, 0.505], ["O", "8g", 0.1968, 0.5373, 0.25]], "relaxed_in": "r²SCAN+U (U = 1 eV on Cr)", "starting_structure": "a calculated one from the Materials Project"}, "values": {"electron_mass_mₑ": 3.7, "electron_masses_by_direction_mₑ": {"along a": 2.7, "along c": 3.4, "along b": 6.9}, "electron_density_of_states_mass_mₑ": 3.5, "effective_density_of_conduction_states_at_300_K_per_cm3": 1.6e+20, "conduction_bottom_at": "Γ", "distance_to_the_next_conduction_band_of_its_spin_eV": 0.0, "distance_to_the_conduction_bottom_of_the_other_spin_eV": 1.0, "hole_mass_mₑ": 3.9, "hole_masses_by_direction_mₑ": {"along c": 2.3, "along a": 3.8, "along b": 13}, "hole_density_of_states_mass_mₑ": 2.9, "effective_density_of_valence_states_at_300_K_per_cm3": 1.3e+20, "valence_top_at": "zone-boundary point k = (1, 0, 0)", "distance_to_the_next_valence_band_of_its_spin_eV": 0.34, "distance_to_the_valence_top_of_the_other_spin_eV": 2.14}, "ground_state": {"method": "r²SCAN+U", "program": "dft", "energy_above_hull_meV_per_atom": 17, "magnetic_order": "ferromagnetic", "kind_of_order_is_decided_in_this_method": false}, "notes_on_the_results": {"notes": ["The gap of these bands, 1.77 eV, is well under HSE06's, 3.34, but HSE06 can overstate the gaps of such compounds, so either may be the nearer.", "The remaining notes are on the crystal's structure and ground state.", "The magnetic order is undecided, since the lowest states are too close to rank with confidence.", "The gap depends on the order: in r²SCAN+U and on the same k-points, another state, with opposed spins and no net moment, has a gap that is 0.36 eV wider."], "on_the_method": {"known_error": "We have no test on magnets or on bands as narrow as its electrons' and holes', whose masses depend strongly on the functional and the U, and whose real carriers often hop as small polarons."}}, "run_times": {"this_property": ["r²SCAN+U single point with band energies, 5 runs (18 atoms, 216 k-points, spin-polarised): from 9 s (bands at 63 k-points) to 32 s (bands at 320 k-points) on 16 vCPUs, summing to 90 s.", "BoltzTraP2, band interpolation and Boltzmann transport (18 atoms, 7 bands, 569 irreducible k-points): 6 s on 4 vCPUs (AMD EPYC).", "Together these used 24 vCPU-minutes."]}}